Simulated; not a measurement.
{"formula": "Y3Mn2Co7", "space_group": "R-3m", "property": "magnetic ground state among collinear orders", "method": {"name": "r²SCAN", "program": "dft", "known_error": "On metals of V to Ni other than oxides and halides in our tests, it told rightly whether a magnet has a net moment or is an antiferromagnet in 82 of 96, made strong magnets' net moments 14% too large on average, and gave moments to 13 of 22 that have no magnetic order. Its competing phases and elements may have used any of our builds. Put on one zero, their energies agreed within 0.13 meV per atom in nine of ten, but about one magnetic run in fifty ended in another state."}, "notes": ["The moments are spins alone, and a site's is that within a sphere whose radius is about 0.4 of its atom's shortest bond.", "A label such as Y1 counts that element's sites, in the structure's order.", "Moments that are too large can reverse the polarisation's sign, as they do in iron.", "r²SCAN puts the magnetic metals Cr, Fe and Co too low in energy beside many of their compounds, so one that has been made can seem unstable, most of all where that element is among its competing phases.", "In our tests r²SCAN made most magnetic metals' net moments too large, a few by over half. A weak moment can be several times too large, and even a large one may not be real."], "caution": "Some of these results are doubtful; see the notes after them.", "values": {"magnetic_order": "ferromagnetic", "kind_of_order_is_decided_in_this_method": true, "net_moment_μB_per_formula_unit": 15.42, "magnetisation_T": 0.99, "site_moments_μB": {"Y1": -0.26, "Y2": -0.29, "Mn": 3.38, "Co1": 1.75, "Co2": 1.62}, "spin_polarisation_at_fermi_level_percent": -53, "list_of_orders": [{"order": "parallel spins", "energy_meV_per_magnetic_atom": 0}, {"order": "spins opposed in none of the Co1–Co2 pairs at 2.45 Å, none of the Co2–Mn pairs at 2.50 Å and all at 2.51 Å", "energy_meV_per_magnetic_atom": 73}, {"order": "spins opposed in none of the Co1–Co2 pairs at 2.45 Å, all of the Co2–Mn pairs at 2.50 Å and none at 2.51 Å", "energy_meV_per_magnetic_atom": 91}, {"order": "spins opposed in all of the Co1–Co2 pairs at 2.45 Å, all of the Co2–Mn pairs at 2.50 Å and none at 2.51 Å", "energy_meV_per_magnetic_atom": 176}]}, "structure": {"cell": {"a": 5.138, "c": 23.871}, "sites": [["Y", "3a", 0, 0, 0], ["Y", "6c", 0, 0, 0.1406], ["Mn", "6c", 0, 0, 0.3326], ["Co", "3b", 0, 0, 0.5], ["Co", "18h", 0.1677, 0.8323, 0.2487]], "relaxed_in": "r²SCAN", "starting_structure": "a calculated one from the Alexandria database"}, "ground_state": {"method": "r²SCAN", "program": "dft", "energy_above_hull_meV_per_atom": 35}, "notes_on_the_results": {"notes": ["By their coarse meshes of k-points, the list's energies can be several meV off.", "The polarisation is averaged over about 0.1 eV, and is negative since it favours the minority spin.", "The opposed moments on Y are too small to count in the order's name, and over 0.5 μB they would make it ferrimagnetic.", "This is the lowest state found from 12 collinear starts. The list's distances and energies, per Mn or Co atom, are from rougher runs with fewer k-points, on the structure relaxed from parallel spins. With the two compared states relaxed and with the full k-points, the best other state lies 63 meV per Mn or Co atom higher. The list leaves out further states, from +131 up."]}}